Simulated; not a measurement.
{"film": "Ni2Si", "face": "δ-Ni₂Si(100)", "precursor": "Ni(dmap)2", "co_reactants": ["SiH2Cl2"], "abbreviations": {"Hdmap": "1-dimethylamino-2-propanol, C5H13NO", "dmap": "1-dimethylamino-2-propoxide, C5H12NO"}, "about": "A calculated cycle of thermal atomic layer deposition (ALD), in growth on one face of the film itself, so it says nothing of nucleation on another material. Its values are calculated, and use a measurement only where they say so. The precursor and the process may never have been tried, and volatility wasn't calculated. * marks an adsorbed species, (g) a gas and (s) a solid. Formulas show which atoms are joined, and no multiple bonds.", "caveat": "In rev-vdW-DF2's tests of this slab with Cl, CO and an adatom, a finer k-mesh than the energies' moved an energy of adsorption by up to 0.007 eV (0.5%), a wider cell (where the site was the same) by 0.009 eV (0.7%), and more held layers by 0.07 eV (5.0%), where the percentages are of those energies' mean size. The film is taken to be this form of the crystal, though it may grow in another, or be amorphous.", "series": ["Thermal ALD on δ-Ni₂Si(100) with SiH2Cl2, in which the metal's precursor changes", "Thermal ALD on δ-Ni₂Si(100) from Ni(dmap)2, in which the co-reactant changes", "Thermal ALD from Ni(dmap)2 and SiH2Cl2, in which the film or its face changes"], "conditions": "Ni(dmap)2 at 10 Pa for 2 s, then SiH2Cl2 at 100 Pa for 10 s, each followed by 5 s in vacuum.", "method": {"slab": "The slab was cut from the crystal at rev-vdW-DF2's lattice (a = 5.016, b = 3.715, c = 7.040 Å), and is 6.9 Å thick, with its lowest 44% of atoms held and Ni outermost. In rev-vdW-DF2 it had the lowest surface energy, by only 1 to 3%, of 57 endings of 9 low-index faces that aren't polar, each in its smallest cell, at chemical potentials midway between those of the film's equilibria with its two neighbouring solids.", "dft": "Plane-wave PAW DFT in our DFT code. Each adsorbed fragment and each step was calculated alone on a slab about 11 to 14 Å wide. Learned potentials proposed poses and paths, and rev-vdW-DF2 gave the structures and the adsorbates' harmonic vibrations. r²SCAN+rVV10, optB88-vdW and RPBE are single points on those. optB88-vdW is close kin to rev-vdW-DF2, so their agreement shows little. RPBE has no dispersion, and can leave a molecule unbound on those structures, which acts as a false barrier to its landing, so its kinetics means little for bulky precursors.", "network": "The steps were listed by rule: the loss of each ligand, the scissions of small fragments, chosen transfers of H and of ligands, and the ways to volatile products. A step outside that list may be faster. A metal complex or silane that any of our cycles doses is taken only in the pose in which it lands, even where a step makes it on the face. Some have a form that is lower by 0.2 to about 2 eV, so such a step can be far too slow. A larger ligand breaks down only by the one or two routes that a rough search with the learned potential PET-MAD found easiest, and takes H in one order. That choice matters: for one Ru precursor, adding other cycles' carbon fragments cut the growth 7 to 600 times, and the precursor's own deposition thousands of times.", "rates": "Harmonic transition-state theory, on the adsorbates' own modes less a saddle's lowest, with those under 50 cm⁻¹ raised to that, and ideal gases with their full entropy. There's no tunnelling, and equivalent paths count once. Diffusion and a molecule's landing in its adsorbed state are assumed to have no barrier. An atom joins or leaves a solid, with no barrier, as a bare adatom. On a flat face a lone one usually lies well above the solid, so the last ligand may leave more easily at a real step or island. A metal atom can also do so with one of the face's O, as at a kink, and in a further run with one halogen. Either can give etching, which may or may not be real. Where DFT's layers of a compound film's own elements, or of Al or Zn, gather into islands, atoms also pass straight between those and the solids, which can speed etching as well as growth, though a step's values are a lone adatom's. Other atoms first have to leave theirs.", "simulation": "Our own mean-field rate equations, with 15 sites a nm² and nothing fitted to measurements, ran from the clean face for up to 100 cycles. Residues can go on building up for thousands, so even a growth that isn't marked as still changing may later fall, or stop. By-products never return, one with a metal, Si or B but no C or H leaves no faster than its vapour pressure in that functional allows (where it isn't also a reactant, and the calculated solids and 100 Pa of O2 can make it up; RPBE's is often many powers of ten above the others', and can give false etching), and the face keeps its structure. In a cycle, residues stay on top and block the face, and a solid that their chemical potentials favour is only noted. The precursor was also run by itself, on the steps that all its cycles on this face share, and once more with its metal's carbides, nitrides, oxides and phosphides free to grow and one atomic layer of the film within reach. Any carbon of its own can also become graphite, with no barrier, in a third such run, and in no other. In those three its own O, and its N except on a nitride, are crowded as its other fragments are. No other solid has a surface of its own, so the model can miss the growth of an oxide that ends a real window. The cycles ended sooner only where they repeated exactly, or were very slow to integrate. Any others are marked as still changing if their deposit varied by over 5% plus 0.005 atoms a nm² in the last 30, unless they swing. A swing's mean can depend on the time steps. The metal and each calculated compound of the film's two elements can grow, with no barrier to nucleation or to mixing, though a bare metal atom reaches a compound only through its pure solid, and one atomic layer of the earlier film can react in each cycle, or in the whole of a reactant's run by itself. Many windows rest on that depth. Si or B that nothing takes up stays adsorbed, so its dose limits itself by assumption. Bare foreign adatoms that are under 1e-20 a site name no solid, unless the face also holds islands of them, or bare carbon chains.", "crowding": "A fragment's binding weakens as in DFT's layers of it, or of one with the same two or more atoms other than H, and steeply beyond the densest, which a small cell can make too sharp for a large ligand. Any other, and NH3, is raised by the layer's spreading pressure times its van der Waals footprint, and if it's volatile by at most its binding. Any attraction in DFT's layers is left out, unless single atoms gather into islands. A gas with a calculated vapour pressure counts as volatile above 1e-4 Pa, a sharp switch that can itself start or stop the growth. Only this cycle's own layers lend their curves, so another cycle on this face may crowd the same fragment differently. A molecule that may lie on top of the layer takes almost no room, so one that evaporates slowly can pile up past a layer. A metal complex's saddle is raised as its reactants are, and any other by the mean of its two sides. There are no hydrogen bonds between unlike species, so NH3 and H2O are hindered too much. In 5678 of our rev-vdW-DF2 calculations of a fragment or a saddle in a layer of another, made after this rule was chosen, the mean rise was 0.52 eV, and 0.80 eV by this rule, whose mean error was 0.50 eV (77% of the rises' mean size). 40% of those layers were of O, CO, Cl or F, and 75% on pure metals. A full layer can jam, since a step's products need their whole size in it, which can give a false lack of growth. Growth can be very sensitive to those sizes: making one residue 7% smaller cut one cycle's a hundredfold, and giving fragments that differ only in H their own sizes, in place of one, moved some onsets by over 200 K, in several functionals alike. The model also assumes that H crowds only H, that bare metal atoms crowd only each other, that a co-reactant's own O, N, halogen, Si, B, Al or Zn species crowd only each other (but for O beside a halide or oxide precursor), and that all the rest crowd each other. In DFT's layers those groups do crowd each other. The assumption stands in for a real layer's defects and for reactions on top of it, so the groups' amounts can add up to more than a real face holds. One further run has a single group. Where a layer was calculated in two cells, and its lone fragment binds more strongly in the wider one than in the narrower, that gain is left out, as is any smaller repulsion."}, "checks_against_measurements": ["This model missed our pass mark against published processes (70% of each outcome right, and temperatures within 50 K, better than guessing their median and 75% in order). So did an earlier version, whose cases guided its changes. It ran at its own doses, on flat faces, and is fitted to no case, but wasn't built blind to any. Growth counted, self-limited or not, at any temperature that the paper tried, unless one foreign solid stayed favoured. The figures are rev-vdW-DF2's. Its new cases are too few for a pass. Of 6 processes that grew the metal, it grew it in 3, but all of those are just old cases with one more dose. In 6 that grew an oxide or a nitride, it grew no metal, but nothing else either. For 7 precursors, its temperatures of decomposition were a mean 219 K from the published ones (42% of the absolute temperature; +162 K with its sign), or 120 K (23%; +40 K) if their carbon can become graphite, against 85 K for guessing their median. Many of the published ones are only upper bounds, and one is disputed. On the old cases, which are no test of the changes, it grew the metal in 19 of the 24 that did (RPBE in 4, and rev-vdW-DF2 in 2 if every adsorbate crowds every other), and wrongly in 3 of the 11 that didn't. It was off by 78 K (16%; +58 K) in 18 lowest reported temperatures of growth, against 47 K for guessing, and by 267 K (50%; +255 K) in 8 of decomposition, or 126 K (24%; +37 K) with graphite, against 86 K. Temperatures outside 50 to 650 °C count as those ends, and without graphite 9 of the 15 precursors didn't decompose below 650 °C. Most of the processes that grew the metal burn the ligands of Ru, Rh or Ir, and none confirms the model's growth from a chloride, or of a silicide or an aluminide.", "Against the tabulated enthalpies of 26 whole reactions of 12 precursors (halides, carbonyls and RuO₄), for each molecule of precursor, the mean absolute error was 1.57 eV (47% of the mean size) in rev-vdW-DF2, 1.59 (47%) in r²SCAN+rVV10, 1.94 (57%) in optB88-vdW and 1.76 (52%) in RPBE. Every one was too far uphill in every method, so the methods' spread doesn't show this error. VASP repeated three of them in all but RPBE, and was a further 0.05 to 0.36 eV uphill (2% to 13% of the error). In rev-vdW-DF2, 93 differences between them of over 0.3 eV (5.1 on average) were 15% off, and 95% had the right sign. So rev-vdW-DF2 missed our pass mark (0.5 eV and 15%). For 3 that burn two precursors' ligands, the mean absolute error was 5.53 eV (8.9% of the mean size) in rev-vdW-DF2, 4.46 (7.1%) in r²SCAN+rVV10, 5.67 (9.1%) in optB88-vdW and 4.88 (7.8%) in RPBE. So rev-vdW-DF2 missed our pass mark (the same).", "Against 15 barriers of small molecules on Ru, Rh, Ir and NiAl, derived from measurements (three are those of functionals that match molecular beams, one of them RPBE), the mean absolute error was 0.41 eV (46% of the mean size) in rev-vdW-DF2, 0.50 (55%) in r²SCAN+rVV10, 0.35 (39%) in optB88-vdW and 0.16 (18%) in RPBE. On average rev-vdW-DF2 put the 7 from the gas 0.56 eV (77%) too low, the 5 splittings on the surface 0.29 eV (31%) too low and the 3 recombinations 0.28 eV (22%) too high. In rev-vdW-DF2, 29 differences between them of over 0.2 eV (0.87 on average) were 58% off, and 86% had the right sign. So rev-vdW-DF2 missed our pass mark (0.2 eV and 25%, with differences under 50% off and 85% right in sign). RPBE met it. Trends between faces are barely tested. No measured case had a halogen, a precursor or a large ligand, or was on Mo or a silicide.", "Against 9 binding energies of H, O and small molecules on Ru, Rh and Ir, derived from measurements, the mean absolute error was 0.33 eV (29% of the mean size) in rev-vdW-DF2, 0.49 (43%) in r²SCAN+rVV10, 0.33 (29%) in optB88-vdW and 0.29 (25%) in RPBE. In rev-vdW-DF2, all of them were too strong. RPBE's error is mostly that of NH₃ and two alkanes, which it binds too weakly or not at all. In rev-vdW-DF2, 7 differences between them of over 0.2 eV (0.61 on average) were 25% off, and 100% had the right sign. So rev-vdW-DF2 missed our pass mark (0.2 eV and 25%, with differences under 50% off and 85% right in sign). Trends between faces are barely tested. No measured case had a halogen, a precursor or a large ligand, or was on Mo or a compound."], "this_network": {"fragments": 126, "steps": {"with a saddle": 185, "with no saddle on their lowest proposed path": 2, "with an estimated top": 1, "dropped, since a fragment of theirs falls apart by itself": 1}, "layers": 23}, "how_steps_are_given": "All are for the bare face, and count from reactants that lie apart, so crowding changes them. A rate is the constant times each reactant's coverage, and a landing's is for one site at its dose's pressure. The lists of fastest steps rank only scissions, chosen transfers and desorption, and not additions or most other reverse steps, which may be faster.", "cycle": {"simulation": "rev-vdW-DF2's at 300 °C", "outcome": "self-limited growth, off the film's composition, with solid C favoured", "its last cycle's balance for each Ni atom, to two figures, without traces but with side reactions, which an endless supply of gas can make huge": "Ni(dmap)2(g) + 210000 SiH2Cl2(g) → 0.94 NiSi2(s) + 0.063 NiSi(s) + 1.7 CH3N(CH3)CH2C(CH3)O(g) + 3.5 SiHCl3(g) + 0.25 CH3CHCH2(g) + 210000 SiCl2(g) + 0.065 C2H2(g) + 0.26 HCN(g) + 0.12 CO(g) + 210000 H2(g) + 0.42 HCl(g) + 0.15 H2O(g)", "route": "One closed route along that cycle's net flows, for one unit of NiSi2. Others run beside it, so its net reaction needn't be the balance.", "net": {"reaction": "Ni(dmap)2(g) + 6 SiH2Cl2(g) → NiSi2(s) + 2 CH3N(CH3)CH2C(CH3)O(g) + 4 SiHCl3(g) + 5 H2(g)", "electronic energy, and free energy at 200, 300 and 400 °C with each gas at 1 bar, in eV": {"rev-vdW-DF2": [-0.54, -3.61, -4.14, -4.69], "r²SCAN+rVV10": [-0.2, -3.27, -3.81, -4.35], "optB88-vdW": [-0.1, -3.17, -3.7, -4.25], "RPBE": [-0.81, -3.87, -4.41, -4.96]}, "by_other_methods": {"about": "Enthalpy at 298 K, partly from measurement. The gases and the solid's free atoms are in each method, in Gaussians, with rev-vdW-DF2's vibrations. The atoms condense by their elements' measured enthalpies of sublimation (CRC Handbook, 2000), and a compound forms from its elements in rev-vdW-DF2. It has no spin–orbit coupling, whose lowering of a heavy atom would put deposition further downhill. No rate or simulation uses it. Against the tabulated enthalpies of 12 reductions of gaseous halides and oxides by H₂, the mean absolute error was 0.46 eV (20% of the mean size) in ωB97M-V, 0.55 (23%) in ωB97M(2) and 0.35 (15%) in CCSD(T). So ωB97M-V missed our pass mark (0.5 eV and 15%). On the 26 reactions by which the slabs' methods were checked, the mean absolute error was 0.72 eV (21% of the mean size) in ωB97M-V, 0.85 (25%) in ωB97M(2) and 0.32 (9.4%) in CCSD(T). On the 3 that burn ligands, the mean absolute error was 1.68 eV (2.7% of the mean size) in ωB97M-V, 1.68 (2.7%) in ωB97M(2) and 0.32 (2.1%) in CCSD(T) (on the 1 that gave a value). No scored case had Rh or Ir. The double hybrid ωB97M(2) can break down on Ni and Co complexes: it gives 4.0 eV for Ni(CO)4 → Ni + 4 CO, over twice CCSD(T)'s 1.9. No scored case had Co.", "enthalpy_at_25_°C_eV": {"CCSD(T)": -0.31, "ωB97M-V": -0.85, "ωB97M(2)": 0.06}}}, "doses": [{"dose": "Ni(dmap)2", "sum": "Ni(dmap)2(g) + Si* → NiSi(s) + 2 CH3N(CH3)CH2C(CH3)O(g) + H2(g)", "steps": [{"step": "Ni(dmap)2(g) → Ni(dmap)2*", "rev-vdW-DF2": [-2.64, 0.0, 3.7, 3.7, 3.6], "r²SCAN+rVV10": [-3.05, 0.0, 3.7, 3.7, 3.6], "optB88-vdW": [-2.81, 0.0, 3.7, 3.7, 3.6], "RPBE": [-0.37, 0.0, 1.3, 0.8, 0.5]}, {"step": "Ni(dmap)2* → Ni(dmap)* + dmap*", "note": "Its top is the highest of several saddles.", "rev-vdW-DF2": [-1.8, 0.43, 9.4, 10.1, 10.6], "r²SCAN+rVV10": [-1.67, 0.63, 7.2, 8.3, 9.1], "optB88-vdW": [-1.76, 0.52, 8.4, 9.3, 10.0], "RPBE": [-1.87, 0.52, 8.4, 9.3, 10.0], "bonds_at_the_saddle": "Ni–O 3.12 Å", "log10_prefactor": 13.9}, {"step": "Ni(dmap)* → Ni(CH3N(CH3)CH2C(CH3)O)* + H*", "rev-vdW-DF2": [0.35, 0.81, 6.6, 7.9, 8.8], "r²SCAN+rVV10": [0.28, 0.79, 6.8, 8.1, 8.9], "optB88-vdW": [0.5, 0.89, 5.8, 7.2, 8.2], "RPBE": [0.46, 0.84, 6.3, 7.6, 8.6], "bonds_at_the_saddle": "C–H 1.93 Å", "log10_prefactor": 15.0}, {"step": "Ni(CH3N(CH3)CH2C(CH3)O)* → Ni* + CH3N(CH3)CH2C(CH3)O*", "note": "Its lowest proposed path had no saddle. Any further barrier is the height of a pose on that path over the lowest one.", "rev-vdW-DF2": [0.07, 0.4, 8.3, 9.1, 9.6], "r²SCAN+rVV10": [0.12, 0.49, 7.3, 8.2, 8.9], "optB88-vdW": [0.05, 0.35, 8.8, 9.5, 9.9], "RPBE": [0.02, 0.27, 9.7, 10.2, 10.5], "log10_prefactor": 12.6}, {"step": "dmap* → CH3N(CH3)CH2C(CH3)O* + H*", "rev-vdW-DF2": [0.53, 1.1, 2.9, 4.7, 6.0], "r²SCAN+rVV10": [0.53, 1.14, 2.5, 4.4, 5.8], "optB88-vdW": [0.61, 1.17, 2.2, 4.1, 5.5], "RPBE": [0.43, 1.19, 2.0, 4.0, 5.4], "bonds_at_the_saddle": "C–H 1.65 Å", "log10_prefactor": 14.4}, {"step": "CH3N(CH3)CH2C(CH3)O* → CH3N(CH3)CH2C(CH3)O(g)", "times": "2", "rev-vdW-DF2": [2.02, 2.02, -0.7, 2.9, 5.3], "r²SCAN+rVV10": [2.35, 2.35, -4.2, 0.0, 2.9], "optB88-vdW": [2.06, 2.06, -1.1, 2.5, 5.0], "RPBE": [0.53, 0.53, 13.0, 13.1, 13.1], "log10_prefactor": 20.6}, {"step": "2 H* → H2*", "rev-vdW-DF2": [-0.04, 0.4, 9.3, 10.1, 10.7], "r²SCAN+rVV10": [-0.05, 0.37, 9.7, 10.4, 10.9], "optB88-vdW": [-0.09, 0.4, 9.4, 10.2, 10.7], "RPBE": [-0.01, 0.47, 8.7, 9.6, 10.2], "bonds_at_the_saddle": "H–H 1.59 Å", "log10_prefactor": 13.7}, {"step": "H2* → H2(g)", "rev-vdW-DF2": [0.58, 0.58, 9.0, 9.9, 10.6], "r²SCAN+rVV10": [0.73, 0.73, 7.4, 8.6, 9.5], "optB88-vdW": [0.52, 0.52, 9.7, 10.5, 11.1], "RPBE": [0.37, 0.37, 11.2, 11.7, 12.1], "log10_prefactor": 15.0}, {"step": "Ni* → Ni(s)", "reaction_energy_eV": {"rev-vdW-DF2": -0.06, "r²SCAN+rVV10": -0.2, "optB88-vdW": -0.02, "RPBE": 0.08}}, {"step": "1/2 Ni(s) + Si* → 1/2 NiSi2(s)", "times": "2", "reaction_energy_eV": {"rev-vdW-DF2": -0.05, "r²SCAN+rVV10": -0.16, "optB88-vdW": -0.03, "RPBE": 0.04}}, {"step": "NiSi2(s) → NiSi(s) + Si*", "reaction_energy_eV": {"rev-vdW-DF2": -0.44, "r²SCAN+rVV10": -0.28, "optB88-vdW": -0.45, "RPBE": -0.49}}]}, {"dose": "SiH2Cl2", "sum": "NiSi(s) + 6 SiH2Cl2(g) → NiSi2(s) + 4 SiHCl3(g) + 4 H2(g) + Si*", "steps": [{"step": "SiH2Cl2(g) → SiH2Cl2*", "times": "6", "rev-vdW-DF2": [-1.85, 0.0, 4.9, 4.9, 4.8], "r²SCAN+rVV10": [-2.15, 0.0, 4.9, 4.9, 4.8], "optB88-vdW": [-1.72, 0.0, 4.9, 4.9, 4.8], "RPBE": [-1.02, 0.0, 4.9, 4.9, 4.8]}, {"step": "SiH2Cl2* → SiHCl2* + H*, with no saddle by assumption", "times": "6", "note": "Many starts of SiH2Cl2* fell apart as they relaxed on the learned potential PET-MAD, so the simulation lets it split and rejoin with no saddle, beside any path that has one. DFT didn't test that.", "reaction_energy_eV": {"rev-vdW-DF2": -0.21, "r²SCAN+rVV10": -0.29, "optB88-vdW": -0.08, "RPBE": -0.07}}, {"step": "SiHCl2* → SiHCl* + Cl*", "times": "2", "rev-vdW-DF2": [-0.06, 0.22, 10.5, 10.9, 11.2], "r²SCAN+rVV10": [-0.02, 0.26, 10.1, 10.5, 10.9], "optB88-vdW": [-0.06, 0.24, 10.3, 10.7, 11.0], "RPBE": [-0.05, 0.22, 10.5, 10.9, 11.2], "bonds_at_the_saddle": "Cl–Si 2.51 Å", "log10_prefactor": 12.8}, {"step": "SiHCl2* → SiCl2* + H*", "times": "4", "rev-vdW-DF2": [0.21, 0.25, 11.1, 11.5, 11.8], "r²SCAN+rVV10": [0.3, 0.3, 10.5, 11.1, 11.4], "optB88-vdW": [0.22, 0.27, 10.9, 11.3, 11.7], "RPBE": [0.19, 0.25, 11.1, 11.5, 11.9], "bonds_at_the_saddle": "Si–H 2.29 Å", "log10_prefactor": 13.7}, {"step": "SiHCl* → SiCl* + H*", "times": "2", "rev-vdW-DF2": [0.13, 0.24, 11.1, 11.5, 11.8], "r²SCAN+rVV10": [0.31, 0.31, 10.4, 11.0, 11.4], "optB88-vdW": [0.12, 0.28, 10.7, 11.2, 11.5], "RPBE": [-0.11, 0.21, 11.4, 11.8, 12.0], "bonds_at_the_saddle": "Si–H 2.22 Å", "log10_prefactor": 13.6}, {"step": "SiCl* → Cl* + Si*", "times": "2", "rev-vdW-DF2": [-0.21, 0.32, 8.9, 9.5, 9.9], "r²SCAN+rVV10": [-0.26, 0.32, 9.0, 9.6, 10.0], "optB88-vdW": [-0.17, 0.35, 8.6, 9.2, 9.7], "RPBE": [0.03, 0.52, 6.8, 7.8, 8.4], "bonds_at_the_saddle": "Si–Cl 2.28 Å", "log10_prefactor": 12.3}, {"step": "SiCl2* + Cl* → SiCl3*", "times": "4", "rev-vdW-DF2": [0.22, 0.44, 7.8, 8.7, 9.2], "r²SCAN+rVV10": [0.31, 0.43, 7.9, 8.7, 9.3], "optB88-vdW": [0.08, 0.44, 7.7, 8.6, 9.2], "RPBE": [0.03, 0.42, 8.0, 8.8, 9.3], "bonds_at_the_saddle": "Si–Cl 2.92 Å", "log10_prefactor": 12.5}, {"step": "SiCl3* + H* → SiHCl3*, with no saddle by assumption", "times": "4", "note": "Many starts of SiHCl3* fell apart as they relaxed on the learned potential PET-MAD, so the simulation lets it split and rejoin with no saddle, beside any path that has one. DFT didn't test that.", "reaction_energy_eV": {"rev-vdW-DF2": 0.25, "r²SCAN+rVV10": 0.22, "optB88-vdW": 0.24, "RPBE": 0.23}}, {"step": "SiHCl3* → SiHCl3(g)", "times": "4", "rev-vdW-DF2": [1.57, 1.57, 0.3, 3.1, 5.0], "r²SCAN+rVV10": [1.81, 1.81, -2.3, 1.0, 3.2], "optB88-vdW": [1.52, 1.52, 0.9, 3.6, 5.4], "RPBE": [0.62, 0.62, 10.4, 11.4, 12.1], "log10_prefactor": 16.9}, {"step": "NiSi(s) + Si* → NiSi2(s)", "reaction_energy_eV": {"rev-vdW-DF2": 0.44, "r²SCAN+rVV10": 0.28, "optB88-vdW": 0.45, "RPBE": 0.49}}, {"step": "2 H* → H2*", "times": "4", "values": "as above"}, {"step": "H2* → H2(g)", "times": "4", "values": "as above"}]}]}, "competing_reactions": {"fastest_steps_of_each_reactant_and_ligand": {"Ni(dmap)2*": [{"step": "Ni(dmap)2* → Ni(dmap)* + dmap*", "values": "as above"}, {"step": "Ni(dmap)2* → Ni(CH3N(CH3)CH2C(CH3)O)(dmap)* + H*", "rev-vdW-DF2": [-0.62, 1.15, 2.6, 4.5, 5.8], "r²SCAN+rVV10": [-0.58, 1.13, 2.8, 4.6, 5.9], "optB88-vdW": [-0.43, 1.28, 1.3, 3.4, 4.8], "RPBE": [-0.24, 1.28, 1.3, 3.3, 4.8], "bonds_at_the_saddle": "C–H 1.63 Å", "log10_prefactor": 14.6}, {"step": "Ni(dmap)2* → Ni(CH3N(CH2)CH2CH(CH3)O)(dmap)* + H*", "rev-vdW-DF2": [-0.54, 1.11, 2.4, 4.2, 5.5], "r²SCAN+rVV10": [-0.54, 1.2, 1.4, 3.4, 4.8], "optB88-vdW": [-0.28, 1.19, 1.6, 3.5, 4.9], "RPBE": [0.04, 1.22, 1.2, 3.3, 4.7], "bonds_at_the_saddle": "C–H 1.58 Å", "log10_prefactor": 14.0}, {"step": "Ni(dmap)2* → Ni(dmap)2(g)", "rev-vdW-DF2": [2.64, 2.64, -8.8, -4.0, -0.7], "r²SCAN+rVV10": [3.05, 3.05, -13.1, -7.6, -3.7], "optB88-vdW": [2.81, 2.81, -10.5, -5.5, -1.9], "RPBE": [0.37, 0.37, 13.0, 13.1, 13.1], "log10_prefactor": 19.2}], "SiH2Cl2*": [{"step": "SiH2Cl2* → SiHCl2* + H*", "rev-vdW-DF2": [-0.21, 0.05, 12.6, 12.6, 12.7], "r²SCAN+rVV10": [-0.29, 0.08, 12.3, 12.4, 12.5], "optB88-vdW": [-0.08, 0.08, 12.3, 12.4, 12.5], "RPBE": [-0.07, 0.08, 12.3, 12.4, 12.5], "bonds_at_the_saddle": "Si–H 2.07 Å", "log10_prefactor": 13.1}, {"step": "SiH2Cl2* → SiH2Cl* + Cl*", "rev-vdW-DF2": [-0.55, 0.57, 6.9, 7.9, 8.6], "r²SCAN+rVV10": [-0.66, 0.66, 5.9, 7.1, 8.0], "optB88-vdW": [-0.45, 0.6, 6.6, 7.6, 8.4], "RPBE": [-0.37, 0.69, 5.6, 6.8, 7.7], "bonds_at_the_saddle": "Cl–Si 2.90 Å", "log10_prefactor": 12.9}, {"step": "SiH2Cl2* → SiH2Cl2(g)", "rev-vdW-DF2": [1.85, 1.85, -2.7, 0.7, 3.0], "r²SCAN+rVV10": [2.15, 2.15, -5.9, -2.0, 0.7], "optB88-vdW": [1.72, 1.72, -1.4, 1.7, 3.9], "RPBE": [1.02, 1.02, 6.1, 7.9, 9.2], "log10_prefactor": 16.9}], "dmap*": [{"step": "dmap* → CH3N(CH2)CH2CH(CH3)O* + H*", "rev-vdW-DF2": [0.41, 1.04, 3.4, 5.1, 6.2], "r²SCAN+rVV10": [0.38, 1.0, 3.7, 5.3, 6.5], "optB88-vdW": [0.51, 1.12, 2.5, 4.3, 5.6], "RPBE": [0.53, 1.17, 1.9, 3.9, 5.2], "bonds_at_the_saddle": "C–H 1.73 Å", "log10_prefactor": 14.2}, {"step": "dmap* → CH3N(CH3)CH2C(CH3)O* + H*", "values": "as above"}]}, "the_precursor_alone": {"about": "One dose and purge of the precursor on the clean face at 400 °C, in rev-vdW-DF2's simulation.", "gases_given_off_less_taken_up_per_nm2": {"H2(g)": 21, "CH3N(CH3)CH2C(CH3)O(g)": 8.1, "Ni(dmap)2(g)": -6.2, "HCN(g)": 4.2, "CO(g)": 1.9, "CH4(g)": 0.66, "C2H2(g)": 0.27}, "left_on_each_nm2": {"CHCHC*": 4.5, "Ni*": 2.5, "O*": 2.2, "SiOCH(CH2N(CH3)2)(CH3)*": 0.23}, "one_of_its_routes": "Ni(dmap)2(g) → Ni* + 2 CH3N(CH3)CH2C(CH3)O(g) + H2(g)", "steps": [{"step": "Ni(dmap)2(g) → Ni(dmap)2*", "values": "as above"}, {"step": "Ni(dmap)2* → Ni(dmap)* + dmap*", "values": "as above"}, {"step": "Ni(dmap)* → Ni(CH3N(CH3)CH2C(CH3)O)* + H*", "values": "as above"}, {"step": "Ni(CH3N(CH3)CH2C(CH3)O)* → Ni* + CH3N(CH3)CH2C(CH3)O*", "values": "as above"}, {"step": "dmap* → CH3N(CH3)CH2C(CH3)O* + H*", "values": "as above"}, {"step": "CH3N(CH3)CH2C(CH3)O* → CH3N(CH3)CH2C(CH3)O(g)", "times": "2", "values": "as above"}, {"step": "2 H* → H2*", "values": "as above"}, {"step": "H2* → H2(g)", "values": "as above"}]}, "by_thermodynamics": {"Ni(dmap)2": {"reaction": "179/14 Ni2Si(s) + Ni(dmap)2(g) → 6/7 Ni31Si12(s) + 1/2 Si3N4(s) + SiO2(s) + 4 C(s) + 6 CH4(g)", "electronic energy, and free energy at 200, 300 and 400 °C with each gas at 1 bar, in eV": {"rev-vdW-DF2": [-9.28, -13.01, -13.67, -14.32], "r²SCAN+rVV10": [-9.88, -13.6, -14.26, -14.91], "optB88-vdW": [-10.15, -13.87, -14.53, -15.18], "RPBE": [-9.22, -12.95, -13.61, -14.25]}}, "SiH2Cl2": {"reaction": "1/2 Ni2Si(s) + SiH2Cl2(g) → NiSi(s) + 1/2 SiCl4(g) + H2(g)", "electronic energy, and free energy at 200, 300 and 400 °C with each gas at 1 bar, in eV": {"rev-vdW-DF2": [-0.29, -0.46, -0.48, -0.51], "r²SCAN+rVV10": [-0.25, -0.42, -0.45, -0.48], "optB88-vdW": [-0.22, -0.4, -0.42, -0.45], "RPBE": [-0.11, -0.28, -0.31, -0.34]}}}, "decomposition_in_the_gas": {"method": "Single points in Gaussian bases in our DFT code, on PBE0-D3(BJ) structures, for the single steps that a search with the learned potential OrbMol-v2 found likeliest. Saddles have transition-state theory's rates, and bonds that break without one a ceiling, from rejoining at every collision. The rates are for 10 Pa of the vapour in 100 Pa of N2, and are forward ones alone, so less is lost where the products rejoin. Surfaces, chains and routes of several steps aren't counted, and can be far faster. Against 5 measured rates of silanes' and aluminium alkyls' eliminations at high pressure, the rates were off by a mean factor of 18.1 in ωB97M-V, 19.8 in PBE0-D3(BJ) and 86.0 in r²SCAN-D4. As free-energy barriers, in ωB97M-V, 8 differences between them of over 0.2 eV (0.68 on average) were 29% off, and 100% had the right sign. So ωB97M-V missed our pass mark (tenfold, with differences under 50% off and 85% right in sign). No transition metal's rate was checked, nor the slowing at low pressure. These rates aren't in the simulation.", "Ni(dmap)2": {"fastest_at_400_°C": "Ni(dmap)2 → NiH(dmap) + CH3N(CH3)CH2C(CH3)O", "doubts": ["Some of these results are doubtful; see the notes after them."], "log10 of the calculated channels' forward rate per second at 200, 300 and 400 °C": {"ωB97M-V": [-4.7, -1.4, 0.9], "PBE0-D3(BJ)": [-3.3, -0.3, 1.9], "r²SCAN-D4": [-3.3, 0.2, 2.5], "ωB97M(2)": [-8.7, -3.2, 0.1], "CCSD(T)": [-6.8, -1.6, 0.8]}, "notes_on_the_results": {"doubts": ["The total lacks Ni(dmap)2 → Ni(dmap)(CH3) + CH3N(CH3)CH2CHO, which has no rate but may be faster.", "The fastest channel, Ni(dmap)2 → NiH(dmap) + CH3N(CH3)CH2C(CH3)O, needs a change of spin, so its real rate may be lower by many powers of ten.", "ωB97M-V's energy of Ni(dmap)2 → NiH(dmap) + CH3N(CH3)CH2C(CH3)O is 44 kJ/mol below CCSD(T)'s 293 (both electronic), so the main value is unsure.", "The energy of Ni(dmap)2 → NiH(dmap) + CH3N(CH3)CH2C(CH3)O by ωB97M(2) lies 49 kJ/mol outside the other functionals' 243 to 262 (all electronic). Either side may be wrong."]}}, "SiH2Cl2": {"fastest_at_400_°C": "SiH2Cl2 → SiHCl + HCl", "log10 of the calculated channels' forward rate per second at 200, 300 and 400 °C": {"ωB97M-V": [-18.9, -13.3, -9.4], "PBE0-D3(BJ)": [-17.4, -12.1, -8.4], "r²SCAN-D4": [-18.2, -12.7, -8.9], "ωB97M(2)": [-19.7, -14.0, -10.0], "CCSD(T)": [-19.3, -13.6, -9.7]}}}}, "simulated_growth": {"about": "Simulated every 25 °C. Growth is the metal's atoms a nm² in the last cycle, and counts from 0.15. It's unlimited, as in chemical vapour deposition, if it's over 30 or if a dose of the precursor by itself still deposits over a quarter as much after 200 to 1,900 s of it, on the shared steps, which lack any traps or routes that this cycle's add. That deposit may then still be changing, by tenfold or more. What one reactant deposits otherwise is named at about that share, and etching is a net loss of the metal. Such rates assume an endless supply of gas. Self-limited growth needn't be saturated, since the cycle may clear the residues that stop a reactant by itself. A window is where growth is self-limited, the metal's share of the deposit is within 9 at.% of the film's, the precursor doesn't go on depositing with its residues, and no foreign solid is named. One is named only if it's favoured at the end of every dose (in unlimited growth, of the precursor's), among the elements and the incomplete set of compounds, nearly all binary, that were calculated. The face also has to hold over one atom a nm² of each of its foreign elements, even if only in whole ligands, so a solid may be favoured within a window too. Of several, the one that gains most for each of its atoms is named, though another may be more stable. Where the cycles swing, and no solid passes that test in all of them, one that passes it in over half of them is named. Wherever growth passed those tests as self-limited, up to five cycles were also run with the precursor's dose 100 times as long, and likewise with that of any co-reactant with Al or Zn. The precursor's part of a deposit is its metal, and that co-reactant's is all the rest. Unless that part was then under 4.5 atoms a nm², or under 7.5 times the usual growth, whole runs followed with the dose 10 and 100 times as long, and one that swings gives its mean. A rise from one length to the next is steep if each usual dose's length adds over 0.15 atoms a nm², and over a quarter of the usual growth. Growth doesn't count as self-limited where that part passes 45 atoms a nm² (80 for the precursor on a metal, with a co-reactant of Si or B, or with one of Al or Zn where the precursor alone deposits under 0.15) with or after a steep rise, even if it then levels off. Where the hundredfold dose gave under 45, but over 13.5 and over 22.5 times the usual growth, a dose 1,000 times as long was run too, which counts only if its own rise is steep. All those runs start from the clean face, which a longer dose can poison sooner, so a rise can be missed. The amounts are given up to 400 °C, and not for the further runs. All four functionals put every checked deposition from a halide, a carbonyl or RuO4 too far uphill, by about half of its enthalpy's mean size, so a lack of growth, or etching, may be false even where they agree.", "doubt": "Any metal from the precursor by itself grows at this compound face's rates, though it would soon cover the face, so such growth may be false. The precursor's carbon has no sink in the model's main runs, so any that stays shuts the face, and limits the growth by assumption. A lack of deposition by the precursor alone, or a window's upper end, is therefore no sign that it's stable. In the other limit, if its carbon can also become graphite with no barrier, which may be too easy, the precursor alone first goes on depositing at 425 °C in rev-vdW-DF2. Only bare C atoms and chains become graphite, so any other fragments can jam the face, and delay that by over 100 K. At 125 °C in r²SCAN+rVV10 the cycles don't settle, but swing, and their mean is given. Such swings need the model's uniform layer, and may not be real.", "rev-vdW-DF2": {"°C": [100, 150, 200, 250, 350, 400], "Ni in a cycle": [0.0088, 0.06], "Si in a cycle": [0.017, 8.0], "Ni from the precursor alone, with no sink for its carbon": [0, 0, 0.026, 0, 0, 0], "Ni from the precursor alone, if its residues can form solids, and its carbon graphite, with no barrier": [0, 0, 0.027, 0, 0, 0, 0.051], "still_changing_in_the_last_cycle": "50 and 225 °C", "C left in broken ligands by its first dose": [16, 15, 13, 12, 15, 15, 14], "at_150_°C_where_the_cycles_give_no_growth": {"left_on_each_nm2": {"SiCl*": 5.5, "Si*": 4.2, "CH2CHCHNC*": 2.4, "CHCHC*": 1.0}, "most_limiting_step": "dmap* → CH3N(CH3)CH2C(CH3)O* + H*, in the dose and purge of Ni(dmap)2. Its barrier on the bare face is 1.10 eV. Made ten times faster both ways, it raises the growth a few cycles later from 0.06 to 0.56, the most of 36 tried that pile up no residue. Over the last 20 of 200 more cycles the mean growth is 0.47 with that haste, and 0.062 without."}}, "r²SCAN+rVV10": {"outcomes": {"50 to 275 °C": "no growth of Ni2Si, with solid SiO2 favoured", "300 to 325 °C": "no growth of Ni2Si, with solid SiC favoured", "350 to 375 °C": "no growth of Ni2Si, with solid C favoured", "425 to 450 °C": "self-limited growth, off the film's composition, with solid C favoured", "475 °C": "unlimited growth, off the film's composition, with solid C favoured", "525 to 550 °C": "unlimited growth, off the film's composition, with solid C favoured"}, "°C": [100, 150, 200, 250, 350, 400], "Ni in a cycle": [0, 0.036, 0, 0.0064, 0, 0], "Si in a cycle": [0, 0.071, 0.013, 0.0098, 0.0088], "Ni from the precursor alone, with no sink for its carbon": [0, 0, 0, 0, 0, 0, 0], "Ni from the precursor alone, if its residues can form solids, and its carbon graphite, with no barrier": [0, 0.015, 0.015, 0.012, 0.013, 0.014, 0.021], "still_changing_in_the_last_cycle": "150 to 200 °C", "earlier_cycles_that_did_grow_where_the_last_doesn't,_if_ten_or_more": {"75 °C": 13}, "where_the_layer_swings_from_cycle_to_cycle_so_that_the_last_ones'_mean_is_given": "125 °C", "C left in broken ligands by its first dose": [16, 14, 14, 13, 14, 14, 14], "at_400_°C_where_the_cycles_give_no_growth": {"left_on_each_nm2": {"Si*": 15, "CHCHC*": 5.2, "C2*": 0.1}, "most_limiting_step": "CHCHC* → CHC* + CH*, in the dose and purge of SiH2Cl2. Its barrier on the bare face is 1.99 eV. Made ten times faster both ways, it raises the growth a few cycles later from 0.12 to 0.59, the most of 58 tried that pile up no residue. Over the last 20 of 200 more cycles the mean growth is 0.59 with that haste, and 0.12 without."}}, "optB88-vdW": {"outcomes": {"50 to 175 °C": "no growth of Ni2Si, with solid SiO2 favoured", "200 to 225 °C": "self-limited growth, off the film's composition, with solid SiO2 favoured", "275 to 300 °C": "self-limited growth, off the film's composition, with solid SiC favoured; a dose converts or removes nearly all of the main solid within reach, so the amounts may depend on that assumed depth", "325 to 350 °C": "self-limited growth, off the film's composition, with solid C favoured", "375 °C": "self-limited growth, off the film's composition, with solid C favoured; a dose converts or removes nearly all of the main solid within reach, so the amounts may depend on that assumed depth", "400 to 450 °C": "self-limited growth, off the film's composition; a dose converts or removes nearly all of the main solid within reach, so the amounts may depend on that assumed depth", "475 to 500 °C": "unlimited growth, off the film's composition, with solid SiO2 favoured", "525 to 650 °C": "unlimited growth, off the film's composition, with solid C favoured"}, "°C": [100, 150, 200, 250, 350, 400], "Ni in a cycle": [0, 0.02, 1.5, 8.1], "Si in a cycle": [0, 0.036, 2.1, 16], "Ni from the precursor alone, with no sink for its carbon": [0, 0, 0.027, 0, 0, 0, 0.058], "Ni from the precursor alone, if its residues can form solids, and its carbon graphite, with no barrier": [0, 0, 0.029, 0, 0, 0, 0.048], "still_changing_in_the_last_cycle": "75 °C", "earlier_cycles_that_did_grow_where_the_last_doesn't,_if_ten_or_more": {"50 °C": 21}, "C left in broken ligands by its first dose": [15, 16, 14, 11, 14, 15, 15], "at_175_°C_where_the_cycles_give_no_growth": {"left_on_each_nm2": {"Si*": 7.1, "SiCl*": 3.9, "O*": 2.6, "CH2CHCHNC*": 2.0}, "most_limiting_step": "None was confirmed. Making SiH2Cl2* → SiHCl2* + H* ten times faster both ways raises the growth a few cycles later from 0.09 to 1.5, the most of 37 tried that pile up no residue, but that gain fades. Over the last 20 of 200 more cycles the mean growth is 0.11 with that haste, and 0.09 without. No other step was followed so long."}}, "RPBE": {"outcomes": {"50 to 625 °C": "no growth of Ni2Si", "650 °C": "self-limited growth, off the film's composition"}, "°C": [100, 150, 200, 250, 350, 400], "Ni in a cycle": [0, 0.0077, 0.012, 0.018, 0.023, 0.04, 0.056], "Si in a cycle": [0, 0.0072, 0.011, 0.018, 0.023, 0.041, 0.058], "Ni from the precursor alone, with no sink for its carbon": [0, 0, 0, 0, 0.0057, 0, 0], "Ni from the precursor alone, if its residues can form solids, and its carbon graphite, with no barrier": [0, 0, 0, 0, 0, 0.0092, 0], "C left in broken ligands by its first dose": [0.0094, 0.024, 0.034, 0.042, 0.054, 0.065, 0.071], "at_400_°C_where_the_cycles_give_no_growth": {"left_on_each_nm2": {"Si*": 12}, "most_limiting_step": "Ni(dmap)2* → Ni(dmap)* + dmap*, in the dose and purge of Ni(dmap)2. Its barrier on the bare face is 0.52 eV. Made ten times faster both ways, it raises the growth a few cycles later from 0.056 to 0.46, the most of 34 tried that pile up no residue. Over the last 20 of 200 more cycles the mean growth is 0.46 with that haste, and 0.056 without."}}, "rev-vdW-DF2, if every adsorbate crowds every other": {"50 to 125 °C": "no growth of Ni2Si", "150 to 175 °C": "self-limited growth, off the film's composition, with solid SiO2 favoured", "200 to 450 °C": "self-limited growth, off the film's composition", "500 °C": "unlimited growth, off the film's composition, with solid C favoured", "525 °C": "unlimited growth, off the film's composition", "625 to 650 °C": "no growth of Ni2Si"}, "rev-vdW-DF2, if a metal atom can join or leave the film with one halogen, as at a kink": {"50 to 125 °C": "no growth of Ni2Si, with solid SiO2 favoured", "150 °C": "no growth of Ni2Si, with solid C favoured", "175 °C": "self-limited growth, off the film's composition, with solid C favoured", "200 to 275 °C": "self-limited growth, off the film's composition, with solid SiC favoured", "300 to 450 °C": "self-limited growth, off the film's composition, with solid C favoured", "475 to 500 °C": "unlimited growth, off the film's composition, with solid SiO2 favoured", "525 to 625 °C": "unlimited growth, off the film's composition, with solid C favoured"}}, "one_simulated_cycle": {"about": "Only the largest amounts are given.", "doses": [{"dose": "Ni(dmap)2", "gases_given_off_less_taken_up": {"H2(g)": 0.52, "CH3N(CH3)CH2C(CH3)O(g)": 0.44, "HCN(g)": 0.067, "CO(g)": 0.025, "SiCl2(g)": 0.0097}, "left_after_its_purge": {"Si*": 14, "CHCHC*": 5.4, "O*": 0.097}, "change_in_solids": {"NiSi(s)": 0.43, "NiSi2(s)": -0.17}}, {"dose": "SiH2Cl2", "gases_given_off_less_taken_up": {"SiH2Cl2(g)": -54000, "H2(g)": 54000, "SiCl2(g)": 54000, "SiHCl3(g)": 0.89, "HCl(g)": 0.11, "CH3CHCH2(g)": 0.065, "H2O(g)": 0.037}, "left_after_its_purge": {"Si*": 14, "O*": 0.054}, "change_in_solids": {"NiSi2(s)": 0.41, "NiSi(s)": -0.41}}]}, "simulated_window_up_to_400_°C": {"rev-vdW-DF2": "none", "r²SCAN+rVV10": "none", "optB88-vdW": "none", "RPBE": "none", "agreement": "No functional has one.", "rev-vdW-DF2, if every adsorbate crowds every other": "none", "rev-vdW-DF2, if a metal atom can join or leave the film with one halogen, as at a kink": "none", "self-limited growth, without the window's other conditions": {"rev-vdW-DF2": "175 to 400 °C", "r²SCAN+rVV10": "none", "optB88-vdW": "200 to 400 °C", "RPBE": "none"}}}